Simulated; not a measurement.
{"material": "amorphous SiO₂/largely crystalline HfO₂ with an oxide layer of 50% Dy and 50% In, at 3.6×10¹⁴ cations/cm²", "family": "thinner and thicker dipole layers between amorphous silica and largely crystalline hafnia", "design": {"dopant": "Dy", "codopant": "In", "share": 50, "cations": 4}, "added_cations_1e14_per_cm2": {"Dy": 1.81, "In": 1.81}, "method": "Learned potentials made this structure. NEP89 quenched the two films, and PET-MAD relaxed them, and then, with every mass set to 25 u, melted the middle of the stack at 5000 K, held it at 3200 K for 4.5 ps, cooled it to 1400 K in 9 ps and then to 100 K, and relaxed it. r²SCAN in our DFT code at 500 eV (PAW, Γ point, dipole correction) then relaxed it for up to 12 steps, towards 0.12 eV/Å. Atoms tagged 0 stayed where the potentials put them, and those tagged 2 moved as one body. The undoped stacks' and crystalline oxides' values were calculated beforehand in our DFT code, with the same PAW files. A threshold shift is the vacuum step of a blank, which is the same stack with a layer of HfO₂, less this stack's. The learned potential is poor for open 4f shells, so it melted Y in place of Dy, and only the DFT relaxation tells the two apart. There Dy is trivalent, with its 4f electrons held in the core, so their levels are left out of the gap. The blank's layer has as many cations as this one. What HSE06 adds to the blank is taken from a blank with eight. No cell was tested for whether bonds still join the silica to the hafnia.", "check_against_measurements": "At this dose the method failed its check. With La, Al and Y, mean shifts from the blank were 0.165 V off, where predicting no shift gives 0.166, though the three came out in the measured order. From the stack with no layer, which wasn't the check's zero, they were 0.05 V off. The measured values were interpolated or scaled from other doses, and the other elements and quantities are unchecked at this one. Measured with Dy alone, in other stacks: about −0.25 V from a 1 nm cap, of which an unknown share reached the interface (Van Elshocht et al., Journal of Vacuum Science and Technology B 27, 209, 2009). No measured shift was compared for In.", "limits": "There is no silicon channel, gate metal or fixed charge, and the layer was put at the interface by hand. The potentials have no explicit long-range electrostatics. PET-MAD's energies favour large dipoles more than r²SCAN's do, so it probably exaggerates differences between layers. The slab's free faces can set its gap. The melt's height is fixed by an assumed volume for each oxide, which the added thickness mostly repeats.", "note": "This is one small glass. Its step scatters from glass to glass by 0.6 to 1.2 V, depending on the layer, so only the mean of many is a prediction. A state's shares are as our DFT code divides it among the atoms, and another division would give other shares.", "caution": "Some of these results are doubtful; see the notes after them.", "zero_of_the_shifts": "The blank only adds HfO₂ to HfO₂, which should shift nothing, yet its vacuum step lies 0.21 ± 0.05 V from that of the stack with no layer, for an unknown cause. So the zero of these shifts is unsure by about that much, and those from the blank were mostly more negative than the measured ones. This layer's mean shift is negative from the blank and positive from the stack with no layer, so the calculation doesn't show which way it moves a threshold.", "threshold_shift_of_all_cells_V": {"mean": -0.118, "standard_error": 0.064, "cells": 128, "mean_from_the_stack_with_no_layer": 0.095}, "r2SCAN": {"vacuum_step_hafnia_less_silica_eV": -2.197, "slab_gap_eV": 3.609, "highest_filled_state_shares": {"O": 0.94, "Si": 0.01, "Hf": 0.02, "Dy": 0.01, "In": 0.02}, "lowest_empty_state_shares": {"O": 0.38, "Si": 0.0, "Hf": 0.61, "Dy": 0.0, "In": 0.0}, "threshold_shift_V": -0.174, "largest_force_left_eV_per_angstrom": 0.094, "dopants": {"Dy": {"effective_coordination_number": 4.82, "oxygen_bond_angstrom": 2.225, "share_of_its_oxygens_on_Si": 0.75, "share_of_its_oxygens_on_Hf": 0.42}, "In": {"effective_coordination_number": 4.87, "oxygen_bond_angstrom": 2.134, "share_of_its_oxygens_on_Si": 0.56, "share_of_its_oxygens_on_Hf": 0.56}}, "Si_O_Si_bridges": 37, "oxygens_on_one_Si": 22, "O_O_bonds": 0}, "structure_from_the_learned_potentials": {"cell_angstrom": [10.5, 10.5, 28.0], "elements": "O O Si O Si Si Si O O O O Si O O O O O O O Si O Si O Si O Si Si O O Si O Si O O O O O Si O O Si O Si Si O O Si O O O O Si Si O O O Si O Si O O O O O O O O Si O Si Si O O O O O Hf O O Hf Hf Hf O O Hf O O O O O Hf O O Hf Hf Hf Hf O O O O O Hf O Hf O O O Hf O O O O O O O Hf Hf Hf Hf Hf O Hf Hf O O O O O O Hf O O Hf O O O Hf O O Hf O O O O Dy O O In Dy O O O In", "tags": "1010111001001001011010101001001001000011101110100000010011100111011000101121211111112112222112121211112112212112222211111121211111112111122111111111111111", "positions_angstrom": [[5.232, 8.028, 12.896], [4.858, 1.587, 7.634], [5.029, 6.836, 9.559], [4.294, 5.002, 6.712], [0.16, 3.887, 11.91], [1.247, 0.538, 13.239], [1.343, 6.225, 18.674], [9.667, 4.363, 6.117], [8.791, 8.791, 8.26], [7.337, 9.511, 12.18], [9.619, 6.216, 7.78], [8.195, 3.984, 6.738], [4.734, 5.67, 10.677], [8.882, 0.385, 5.165], [7.023, 5.058, 6.381], [9.722, 3.169, 10.66], [2.601, 3.229, 5.901], [2.299, 6.258, 17.378], [7.096, 3.166, 10.663], [2.325, 1.642, 6.002], [9.615, 8.444, 15.45], [7.65, 1.052, 6.011], [1.006, 9.575, 13.903], [9.894, 7.629, 8.516], [2.459, 0.386, 12.144], [5.708, 5.776, 6.969], [1.197, 8.036, 6.241], [9.102, 6.981, 12.638], [0.794, 8.129, 7.838], [0.125, 5.529, 6.686], [5.787, 8.078, 10.3], [8.999, 10.402, 8.266], [2.305, 1.253, 7.605], [4.134, 2.483, 15.367], [0.942, 1.291, 5.259], [7.701, 0.554, 7.563], [5.988, 5.991, 8.557], [3.509, 1.893, 8.511], [3.649, 1.448, 10.042], [2.03, 4.941, 15.015], [2.501, 6.271, 15.782], [0.524, 9.231, 5.388], [5.864, 8.888, 11.719], [0.703, 8.822, 15.278], [9.676, 3.867, 13.159], [8.339, 3.732, 8.334], [8.003, 2.098, 15.17], [3.242, 3.494, 8.521], [4.696, 9.592, 7.077], [5.389, 7.23, 6.308], [7.774, 2.646, 5.958], [4.857, 0.524, 6.376], [4.173, 8.086, 6.985], [8.437, 5.467, 10.452], [3.883, 7.493, 8.479], [3.593, 0.827, 5.393], [8.389, 3.92, 9.958], [1.628, 7.494, 15.224], [9.586, 6.408, 11.208], [1.544, 5.079, 7.346], [6.196, 0.616, 5.478], [4.552, 2.058, 12.525], [10.357, 0.978, 12.627], [10.022, 7.518, 10.12], [0.556, 6.672, 5.62], [9.062, 0.425, 9.762], [7.15, 6.873, 14.725], [10.387, 0.167, 5.745], [2.803, 8.039, 6.124], [2.924, 4.26, 7.116], [3.846, 0.897, 11.539], [10.269, 0.291, 7.356], [4.913, 2.756, 19.561], [8.323, 1.056, 20.085], [6.002, 4.526, 21.011], [1.898, 1.483, 14.436], [1.727, 6.272, 21.988], [4.952, 6.309, 19.566], [0.429, 7.57, 18.574], [0.907, 9.706, 18.557], [5.581, 9.646, 16.953], [2.729, 3.439, 13.98], [4.203, 4.576, 18.01], [8.359, 7.991, 19.92], [9.412, 1.023, 21.765], [7.263, 6.106, 18.45], [4.842, 9.82, 19.803], [6.0, 1.025, 21.018], [8.198, 2.773, 22.112], [3.057, 8.024, 21.949], [6.89, 6.278, 20.393], [1.354, 9.784, 16.515], [4.171, 4.597, 13.224], [1.727, 9.769, 21.991], [4.023, 8.07, 20.121], [6.891, 2.774, 20.393], [0.973, 2.789, 18.537], [8.196, 6.267, 22.108], [6.787, 7.98, 17.021], [6.332, 4.67, 16.634], [2.405, 0.719, 18.456], [2.302, 9.384, 20.083], [9.414, 4.524, 21.753], [4.624, 1.036, 17.626], [5.508, 4.128, 11.701], [3.053, 1.021, 21.939], [10.476, 2.765, 21.049], [4.182, 10.329, 15.407], [6.89, 9.775, 20.396], [8.379, 4.456, 19.99], [2.447, 6.346, 19.976], [8.196, 9.769, 22.118], [10.475, 6.271, 21.052], [10.474, 9.769, 21.061], [6.0, 8.025, 21.02], [0.687, 4.518, 22.825], [4.047, 4.505, 20.115], [3.895, 1.042, 19.946], [5.478, 1.034, 14.365], [8.262, 4.407, 17.557], [5.339, 6.344, 17.429], [1.932, 2.742, 16.873], [9.412, 8.024, 21.761], [8.676, 7.683, 17.675], [3.055, 4.525, 21.937], [4.377, 8.203, 17.881], [7.077, 2.693, 18.305], [6.969, 10.269, 18.335], [8.438, 3.604, 15.561], [4.152, 6.447, 15.65], [5.27, 2.989, 17.269], [9.451, 9.539, 17.914], [0.687, 1.024, 22.835], [8.702, 0.972, 17.985], [6.57, 9.924, 15.097], [7.457, 1.696, 13.666], [0.702, 4.783, 18.842], [1.726, 2.77, 21.986], [0.686, 8.018, 22.833], [0.056, 0.97, 18.902], [2.791, 0.993, 16.389], [9.218, 5.975, 16.736], [9.567, 2.924, 17.884], [2.475, 2.887, 20.08], [4.97, 10.254, 11.563], [8.711, 5.418, 14.272], [1.627, 3.309, 12.302], [0.378, 5.421, 11.391], [7.936, 8.632, 14.029], [8.552, 1.203, 11.612], [6.479, 1.961, 15.864], [6.748, 4.888, 12.919], [8.896, 1.03, 15.96], [5.371, 6.272, 13.884]]}, "structure_after_r2SCAN": {"cell_angstrom": [10.5, 10.5, 28.0], "elements": "O O Si O Si Si Si O O O O Si O O O O O O O Si O Si O Si O Si Si O O Si O Si O O O O O Si O O Si O Si Si O O Si O O O O Si Si O O O Si O Si O O O O O O O O Si O Si Si O O O O O Hf O O Hf Hf Hf O O Hf O O O O O Hf O O Hf Hf Hf Hf O O O O O Hf O Hf O O O Hf O O O O O O O Hf Hf Hf Hf Hf O Hf Hf O O O O O O Hf O O Hf O O O Hf O O Hf O O O O Dy O O In Dy O O O In", "tags": "1010111001001001011010101001001001000011101110100000010011100111011000101121211111112112222112121211112112212112222211111121211111112111122111111111111111", "positions_angstrom": [[5.265, 7.935, 12.834], [4.858, 1.587, 7.634], [5.007, 6.864, 9.53], [4.294, 5.002, 6.712], [-0.026, 3.836, 11.861], [0.926, 0.458, 13.039], [0.921, 6.161, 18.395], [9.667, 4.363, 6.117], [8.791, 8.791, 8.26], [7.196, 9.56, 12.048], [9.619, 6.216, 7.78], [8.195, 3.984, 6.738], [4.672, 5.737, 10.656], [8.882, 0.385, 5.165], [7.023, 5.058, 6.381], [9.52, 3.165, 10.642], [2.601, 3.229, 5.901], [1.875, 6.216, 17.099], [6.916, 3.167, 10.547], [2.325, 1.642, 6.002], [9.276, 8.313, 15.299], [7.65, 1.052, 6.011], [0.592, 9.506, 13.68], [9.894, 7.629, 8.516], [2.117, 0.256, 11.912], [5.708, 5.776, 6.969], [1.197, 8.036, 6.241], [8.884, 6.989, 12.573], [0.794, 8.129, 7.838], [0.125, 5.529, 6.686], [5.646, 8.2, 10.229], [8.999, 10.402, 8.266], [2.305, 1.253, 7.605], [3.779, 2.392, 15.214], [0.942, 1.291, 5.259], [7.701, 0.554, 7.563], [5.988, 5.991, 8.557], [3.509, 1.893, 8.511], [3.642, 1.329, 9.998], [1.759, 4.854, 14.76], [2.151, 6.211, 15.512], [0.524, 9.231, 5.388], [5.73, 8.914, 11.679], [0.344, 8.724, 15.049], [9.572, 3.796, 13.165], [8.339, 3.732, 8.334], [7.604, 2.062, 14.947], [3.242, 3.494, 8.521], [4.696, 9.592, 7.077], [5.389, 7.23, 6.308], [7.774, 2.646, 5.958], [4.857, 0.524, 6.376], [4.173, 8.086, 6.985], [8.285, 5.49, 10.403], [3.883, 7.493, 8.479], [3.593, 0.827, 5.393], [8.242, 3.941, 9.927], [1.252, 7.394, 14.902], [9.438, 6.408, 11.172], [1.544, 5.079, 7.346], [6.196, 0.616, 5.478], [4.1, 2.021, 12.512], [10.066, 1.028, 12.501], [9.984, 7.499, 10.118], [0.556, 6.672, 5.62], [9.07, 0.419, 9.751], [6.952, 6.757, 14.694], [10.387, 0.167, 5.745], [2.803, 8.039, 6.124], [2.924, 4.26, 7.116], [3.553, 0.825, 11.509], [10.269, 0.291, 7.356], [4.484, 2.701, 19.308], [7.896, 0.999, 19.821], [5.57, 4.46, 20.743], [1.631, 1.373, 14.209], [1.295, 6.206, 21.72], [4.52, 6.241, 19.325], [-0.006, 7.502, 18.326], [0.466, 9.639, 18.318], [5.163, 9.575, 16.747], [2.518, 3.343, 13.762], [3.756, 4.516, 17.76], [7.932, 7.92, 19.652], [8.98, 0.957, 21.498], [6.835, 6.016, 18.188], [4.413, 9.754, 19.549], [5.568, 0.959, 20.751], [7.766, 2.707, 21.845], [2.625, 7.958, 21.682], [6.458, 6.212, 20.125], [0.976, 9.67, 16.283], [4.019, 4.526, 13.121], [1.295, 9.703, 21.724], [3.591, 8.011, 19.857], [6.458, 2.708, 20.126], [0.544, 2.72, 18.282], [7.764, 6.202, 21.84], [6.354, 7.935, 16.864], [5.868, 4.612, 16.369], [1.964, 0.632, 18.215], [1.864, 9.311, 19.829], [8.982, 4.458, 21.485], [4.194, 0.967, 17.432], [5.378, 4.136, 11.604], [2.621, 0.955, 21.671], [10.044, 2.699, 20.782], [3.804, 10.24, 15.212], [6.458, 9.709, 20.128], [7.954, 4.387, 19.728], [2.007, 6.288, 19.704], [7.764, 9.703, 21.851], [10.043, 6.205, 20.784], [10.042, 9.703, 20.793], [5.568, 7.959, 20.752], [0.255, 4.452, 22.558], [3.614, 4.434, 19.854], [3.476, 0.981, 19.669], [5.121, 0.902, 14.16], [7.832, 4.333, 17.322], [4.909, 6.275, 17.213], [1.512, 2.652, 16.628], [8.98, 7.958, 21.494], [8.279, 7.615, 17.398], [2.623, 4.459, 21.67], [3.924, 8.137, 17.654], [6.652, 2.639, 18.056], [6.542, 10.242, 18.101], [7.991, 3.575, 15.348], [3.792, 6.449, 15.423], [4.841, 2.926, 17.007], [9.014, 9.48, 17.67], [0.255, 0.958, 22.567], [8.279, 0.915, 17.72], [6.219, 9.823, 14.909], [7.044, 1.691, 13.447], [0.297, 4.714, 18.582], [1.294, 2.704, 21.718], [0.254, 7.952, 22.565], [-0.378, 0.904, 18.652], [2.387, 0.909, 16.175], [8.904, 5.86, 16.572], [9.144, 2.86, 17.642], [2.047, 2.812, 19.819], [4.747, 10.258, 11.847], [8.611, 5.406, 14.206], [1.454, 3.216, 12.082], [0.192, 5.393, 11.41], [7.605, 8.53, 13.881], [8.28, 1.19, 11.49], [6.111, 1.84, 15.679], [6.628, 4.861, 12.792], [8.541, 0.998, 15.697], [5.202, 6.158, 13.821]]}, "notes_on_the_results": {"known_limit": "Where our DFT code holds a lanthanide's 4f shell in the core, it uses pslibrary's PAW files with an added f projector. That projector was set by agreement with VASP, so a repeat in VASP isn't wholly independent. "}, "run_times": ["melt and quench of 2 cells with the learned potential PET-MAD, 64 runs (154 atoms): 1,740 to 5,097 s each on 4 vCPUs (AMD EPYC, Intel Xeon).", "r²SCAN relaxation in our DFT code, 128 runs (154 atoms): 79 to 1,364 s each on 16 vCPUs (AMD EPYC, Intel Xeon).", "HSE06 single point in our DFT code, 4 runs (154 atoms): 399 to 471 s each on 16 vCPUs (AMD EPYC)."]}